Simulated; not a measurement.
{"molecule": "Mo(CO)4(N2)", "what": "How tetracarbonyl(dinitrogen)molybdenum ionises, takes up an electron and breaks into ions, in the gas", "formula": "C4MoN2O4", "ligands": {"CO": "carbonyl", "N2": "dinitrogen"}, "about": "Each species is calculated as one molecule in vacuum, in its lowest form found. Molecules are chosen to fill series, and some have never been made.", "series": ["The ions of M(CO)4(N2), in the gas", "The ions of Mo(CO)4L (L neutral), in the gas", "The ions of Mo(CO)ₙ(N2), in the gas", "Ions by the loss of CO from M(CO)4(N2), in the gas", "Ions by the loss of CO from Mo(CO)4L (L neutral), in the gas", "Ions by the loss of CO from Mo(CO)ₙ(N2), in the gas", "Ions by the loss of N2 from M(CO)4(N2), in the gas", "Ions by the loss of L from Mo(CO)4L (L neutral), in the gas", "Ions by the loss of N2 from Mo(CO)ₙ(N2), in the gas"], "method": {"program": "PySCF 2.15.1, with density fitting. Our own code converges most of its orbitals, by direct minimisation, moves the atoms, and does some of its sums in a faster order.", "structures": "Relaxed in ωB97X-D3(BJ) and def2-TZVP (def2-SVP on C and H past 12 atoms), with core potentials beyond Kr, and with diffuse s and p functions for an anion. Differences of its forces gave the harmonic vibrations. Hirshfeld's charges and spins rest on spherical, spin-restricted Hartree–Fock atoms in their ground configurations, with fractional fillings.", "search": "A neutral's shapes, conformers and spins were searched with the learned potential OrbMol-v2, and then with DFT. Each ion was relaxed in its likely spins, first in def2-SVP, from the neutral's structure, from forms that the potential proposed and, with up to 8 atoms, from stretched and bent ones. It's the lowest form that any start reached, even if its bonds changed. Other isomers weren't searched for, and may lie lower.", "energies": "Differences of single points on those structures, with all electrons and scalar relativity (X2C), in x2c-TZVPPall with diffuse s, p and d functions (on H, x2c-TZVPall with a diffuse s). Each electronic state is the lowest found in ωB97X-D3(BJ), and the other methods start from it. Open shells are unrestricted, and so is a singlet where that was found to lower it. The main method is ωB97M-V, whose VV10 term is added after convergence, and B2GP-PLYP is a double hybrid. Each species has the spin that is lowest in ωB97M-V, unless all three other functionals put another lower. PBE0, and r²SCAN more so, tend to spread a hole or an extra electron too widely, which makes such ions too stable. An anion counts only if it holds its electron, in ωB97M-V and at its own structure, since the energy of one that doesn't depends on the basis.", "shared_terms": "Every method's value includes the same spin–orbit shift, from two-component X2C with Boettger's screening, in a split-valence basis, with 30% exact and 70% non-collinear Slater exchange, whose spin part is scaled where a transition metal's spin would otherwise change. In tests that scaling itself lowered a state by up to 0.14 eV (2% of an ionisation energy), and which states had it isn't recorded. The shift can also miss much of a degenerate level's lowering, which matters most in small radicals of heavy metals. Adiabatic values and thresholds are for 0 K, with the same unscaled zero-point energies. Vertical ones have none. An affinity is positive where the anion lies below the neutral.", "neutrals_whose_search_was_refined_in_PBE0-D3(BJ)_in_dft": ["Mo(CO)4(N2)", "CO", "Mo(CO)4", "N2"]}, "checks_against_measurements": ["On 24 measured vertical ionisation energies of transition metals' compounds (d⁰ and d¹⁰ halides and oxides, metallocenes and two carbonyls), ωB97M-V is off by a mean of 0.22 eV (2.3%), which passes the limit of 5% that was set beforehand, as do its trends. Its mean signed error is -0.7%, and its largest is 0.64 eV. Its differences between related molecules are 32% off, and 27 of the 30 that are clearly not zero have the right sign. The other methods' mean errors are PBE0-D3(BJ) 3.5% on 24, r²SCAN-D4 4.2% on 24, B2GP-PLYP-D3(BJ) 4.2% on 24, CCSD(T) 1.6% on 16.", "On 23 measured adiabatic ionisation energies of transition metals' compounds (small oxides, carbonyls, Cp compounds and three monofluorides), ωB97M-V is off by a mean of 0.22 eV (2.9%), which passes the limit of 5% that was set beforehand, as do its trends. It had no case like this one, so this counts as unchecked.", "On 36 measured adiabatic electron affinities of transition metals' compounds (mostly oxides and carbonyls, with only two halides), ωB97M-V is off by a mean of 0.20 eV (9.8%), which passes the limit of 12% that was set beforehand, as do its trends. It had no case like this one, so this counts as unchecked.", "On 14 measured vertical detachment energies (two thirds of them of metal halides' closed-shell anions), ωB97M-V is off by a mean of 0.13 eV (2.7%), but that is too few to judge. It gave no value for 1 more. Its mean signed error is -2.0%, and its largest is 0.22 eV. Its differences between related molecules are 17% off, and 5 of the 5 that are clearly not zero have the right sign. The other methods' mean errors are PBE0-D3(BJ) 11.1% on 14, r²SCAN-D4 15.0% on 14, B2GP-PLYP-D3(BJ) 5.4% on 14, CCSD(T) 1.2% on 14.", "On 16 measured thresholds of dissociative ionisation (of halomethanes, three hydrides and three carbonyls), ωB97M-V is off by a mean of 0.25 eV (2.1%), which passes the limit of 3% that was set beforehand, as do its trends. It had no case like this one, so this counts as unchecked.", "Vertical affinities and the other thresholds have no check of their own."], "check_of_the_search": "120 of these molecules, of up to 25 atoms, were drawn at random and calculated again from other starts, with twice the search. Of 63 main-group ones, 59 kept their ionisation energies and adiabatic affinity within 0.05 eV (about 0.5% of an ionisation energy), and in 1 a value changed by over 0.2 eV or only one search found the ion. Of 57 with a transition metal, 54 kept their ionisation energies and adiabatic affinity within 0.05 eV (about 0.5% of an ionisation energy), and in none a value changed by over 0.2 eV or only one search found the ion.", "check_in_a_second_code": "Psi4 1.11 repeated ωB97M-V's single points for 56 small molecules drawn at random, from its own first guess and with no search for the electronic state. Of 99 adiabatic ionisation energies and affinities, 88 agree within 0.02 eV (about 0.2% of an ionisation energy, or 1% of an affinity), and 9 differ by over 0.1 eV. In 8 of those Psi4's total energies are the higher, as they would be if it stopped in a higher state. The median difference is 0.3 meV. ", "doubts": ["Some of these results are doubtful; see the notes after them."], "ionisation": {"vertical_ionisation_energy": {"eV": {"ωB97M-V": 7.98, "PBE0-D3(BJ)": 8.32, "r²SCAN-D4": 8.47, "B2GP-PLYP-D3(BJ)": 8.4}, "agreement": "They agree on its sign, and span 0.49 eV (6% of ωB97M-V's).", "of_which_eV": {"spin–orbit": -0.01}}, "adiabatic_ionisation_energy": {"eV": {"ωB97M-V": 7.65, "PBE0-D3(BJ)": 8.11, "r²SCAN-D4": 8.32, "B2GP-PLYP-D3(BJ)": 8.23}, "agreement": "They agree on its sign, and span 0.67 eV (9% of ωB97M-V's).", "of_which_eV": {"zero-point": -0.03, "spin–orbit": 0.0}}, "the_ion's_relaxation_from_the_neutral's_structure_in_ωB97M-V_eV": -0.3, "the_orbital_that_is_emptied_in_ωB97M-V": {"percent_on": {"Mo 4d": 69, "O 2p": 16, "C 2p": 9}, "rms_radius_Å": 1.8, "without_that_electron_it_is_a": "doublet"}}, "attachment": {"vertical_electron_affinity": {"eV": {"ωB97M-V": 1.39, "PBE0-D3(BJ)": 1.62, "r²SCAN-D4": 1.74, "B2GP-PLYP-D3(BJ)": 1.56}, "agreement": "They agree on its sign, and span 0.35 eV (25% of ωB97M-V's).", "of_which_eV": {"spin–orbit": 0.0}}, "adiabatic_electron_affinity": {"eV": {"ωB97M-V": 1.56, "PBE0-D3(BJ)": 1.84, "r²SCAN-D4": 2.01, "B2GP-PLYP-D3(BJ)": 1.78}, "agreement": "They agree on its sign, and span 0.45 eV (29% of ωB97M-V's).", "of_which_eV": {"zero-point": 0.03, "spin–orbit": 0.0}}, "anion's_vertical_detachment_energy": {"eV": {"ωB97M-V": 1.78, "PBE0-D3(BJ)": 2.0, "r²SCAN-D4": 2.09, "B2GP-PLYP-D3(BJ)": 1.91}, "agreement": "They agree on its sign, and span 0.31 eV (17% of ωB97M-V's).", "of_which_eV": {"spin–orbit": 0.0}}, "the_ion's_relaxation_from_the_neutral's_structure_in_ωB97M-V_eV": -0.13, "the_extra_electron's_orbital_in_the_relaxed_anion_in_ωB97M-V": {"percent_on": {"C 2p": 35, "Mo 4d": 22, "O 2p": 13, "N 2p": 12, "Mo 5s": 5, "beyond the free atoms' filled and partly filled shells": 8}, "rms_radius_Å": 2.2, "without_that_electron_it_is_a": "singlet"}}, "breaking": {"a_threshold_is": "The least energy that an electron has to bring, for two parts at rest in their lowest forms. An ion can appear later than that, since no barrier or rate of breaking is calculated, and attachment happens only at the molecule's resonances, which aren't calculated either. A negative threshold means that the step gives out energy. To break a bond into neutrals or an ion pair, an electron usually has to excite the molecule first, which can take several eV more than the energy given. Only the breaks that are listed were calculated, and another, such as one within a ligand or the loss of H2 or HX, may need less.", "breaks": [{"parts": [{"species": "Mo(CO)3(N2)", "name": "tricarbonyl(dinitrogen)molybdenum", "spins": {"Mo(CO)3(N2)": "singlet"}, "notes": ["Its ions weren't calculated here."]}, {"species": "CO", "name": "carbon monoxide", "spins": {"CO": "singlet", "CO⁺": "doublet"}, "in_ωB97M-V_eV": {"adiabatic ionisation energy": 14.21}, "notes": ["No form of CO⁻ was found that holds its electron and lies less than 1 eV above CO, in ωB97X-D3(BJ) and without zero-point energy."]}], "thresholds": [{"bond dissociation energy at 0 K": "Mo(CO)4(N2) → Mo(CO)3(N2) + CO", "eV": {"ωB97M-V": 1.48, "PBE0-D3(BJ)": 1.67, "r²SCAN-D4": 1.7, "B2GP-PLYP-D3(BJ)": 1.65}, "agreement": "They agree on its sign, and span 0.22 eV (15% of ωB97M-V's).", "of_which_eV": {"zero-point": -0.08, "spin–orbit": 0.0}}, {"dissociative ionisation": "e⁻ + Mo(CO)4(N2) → Mo(CO)3(N2) + CO⁺ + 2 e⁻", "eV": {"ωB97M-V": 15.69, "PBE0-D3(BJ)": 15.64, "r²SCAN-D4": 15.53, "B2GP-PLYP-D3(BJ)": 15.68}, "agreement": "They agree on its sign, and span 0.16 eV (1% of ωB97M-V's).", "of_which_eV": {"zero-point": -0.08, "spin–orbit": 0.0}, "dissociation_energy_of_Mo(CO)4(N2)⁺_into_these_in_ωB97M-V_eV": 8.04}]}, {"parts": [{"species": "Mo(CO)4", "name": "tetracarbonylmolybdenum", "spins": {"Mo(CO)4": "singlet"}, "notes": ["Its ions weren't calculated here."]}, {"species": "N2", "name": "nitrogen", "spins": {"N2": "singlet", "N2⁺": "doublet"}, "in_ωB97M-V_eV": {"adiabatic ionisation energy": 15.95}, "notes": ["No form of N2⁻ was found that holds its electron and lies less than 1 eV above N2, in ωB97X-D3(BJ) and without zero-point energy."]}], "thresholds": [{"bond dissociation energy at 0 K": "Mo(CO)4(N2) → Mo(CO)4 + N2", "eV": {"ωB97M-V": 0.75, "PBE0-D3(BJ)": 0.88, "r²SCAN-D4": 0.93, "B2GP-PLYP-D3(BJ)": 0.9}, "agreement": "They agree on its sign, and span 0.18 eV (24% of ωB97M-V's).", "of_which_eV": {"zero-point": -0.07, "spin–orbit": 0.0}}, {"dissociative ionisation": "e⁻ + Mo(CO)4(N2) → Mo(CO)4 + N2⁺ + 2 e⁻", "eV": {"ωB97M-V": 16.7, "PBE0-D3(BJ)": 16.61, "r²SCAN-D4": 16.49, "B2GP-PLYP-D3(BJ)": 16.47}, "agreement": "They agree on its sign, and span 0.23 eV (1% of ωB97M-V's).", "of_which_eV": {"zero-point": -0.07, "spin–orbit": 0.0}, "dissociation_energy_of_Mo(CO)4(N2)⁺_into_these_in_ωB97M-V_eV": 9.05}]}], "notes": ["Some or all of the channels that give an ion of Mo(CO)3(N2) or Mo(CO)4 are missing here, and they may need much less than those given."]}, "structures": [{"species": "Mo(CO)4(N2)", "spin": "singlet", "in_ωB97X-D3(BJ)": {"parts": [{"part": "Mo", "count": 1, "Hirshfeld_charge_e": 0.31}, {"part": "CO", "count": 1, "distances_Å": {"Mo–C": 1.985}, "Hirshfeld_charge_e": -0.1}, {"part": "CO", "count": 2, "distances_Å": {"Mo–C": 2.051}, "Hirshfeld_charge_e": -0.06}, {"part": "CO", "count": 1, "distances_Å": {"Mo–C": 1.926}, "Hirshfeld_charge_e": -0.14}, {"part": "N2", "count": 1, "distances_Å": {"Mo–N": 2.171}, "Hirshfeld_charge_e": 0.06}], "angles_degrees": {"C–Mo–C": [88, 174], "C–Mo–N": [92, 94, 178]}, "zero_point_energy_eV": 1.131, "atoms_Å": "Mo 0.000 0.000 0.000; C -1.539 -1.042 -0.699; O -2.428 -1.619 -1.130; C -1.346 1.170 1.013; O -2.140 1.840 1.479; C 1.216 -1.137 -1.197; O 1.830 -1.738 -1.945; C -0.214 1.194 -1.496; O -0.350 1.904 -2.390; N 1.690 1.081 0.830; N 2.542 1.636 1.238"}}, {"species": "Mo(CO)4(N2)⁺", "spin": "doublet", "⟨S²⟩_in_ωB97M-V": 0.75, "spins_relaxed": ["doublet", "quartet"], "starts_relaxed": {"by the learned potential": 38, "by DFT": 5}, "in_ωB97X-D3(BJ)": {"parts": [{"part": "Mo", "count": 1, "Hirshfeld_charge_e": 0.5, "Hirshfeld_spin": 0.73}, {"part": "CO", "count": 1, "distances_Å": {"Mo–C": 2.056}, "Hirshfeld_charge_e": 0.09, "Hirshfeld_spin": 0.08}, {"part": "CO", "count": 1, "distances_Å": {"Mo–C": 2.096}, "Hirshfeld_charge_e": 0.08, "Hirshfeld_spin": 0.03}, {"part": "CO", "count": 1, "distances_Å": {"Mo–C": 2.11}, "Hirshfeld_charge_e": 0.09, "Hirshfeld_spin": 0.03}, {"part": "CO", "count": 1, "distances_Å": {"Mo–C": 1.994}, "Hirshfeld_charge_e": 0.06, "Hirshfeld_spin": 0.09}, {"part": "N2", "count": 1, "distances_Å": {"Mo–N": 2.22}, "Hirshfeld_charge_e": 0.17, "Hirshfeld_spin": 0.04}], "angles_degrees": {"C–Mo–C": [84, 85, 95, 96, 179], "C–Mo–N": [88, 93, 97, 177]}, "zero_point_energy_eV": 1.103, "atoms_Å": "Mo 0.000 0.000 0.000; C -1.529 -1.097 -0.829; O -2.356 -1.685 -1.319; C -1.268 1.244 1.113; O -1.961 1.939 1.664; C 1.267 -1.271 -1.109; O 1.910 -1.953 -1.731; C -0.375 1.275 -1.487; O -0.606 1.999 -2.323; N 1.710 1.104 0.886; N 2.556 1.653 1.303"}}, {"species": "Mo(CO)4(N2)⁻", "spin": "doublet", "⟨S²⟩_in_ωB97M-V": 0.77, "spins_relaxed": ["doublet", "quartet"], "starts_relaxed": {"by the learned potential": 21, "by DFT": 3}, "in_ωB97X-D3(BJ)": {"parts": [{"part": "Mo", "count": 1, "Hirshfeld_charge_e": 0.11, "Hirshfeld_spin": 0.37}, {"part": "CO", "count": 2, "distances_Å": {"Mo–C": 2.028}, "Hirshfeld_charge_e": -0.24, "Hirshfeld_spin": 0.2}, {"part": "CO", "count": 1, "distances_Å": {"Mo–C": 1.927}, "Hirshfeld_charge_e": -0.28, "Hirshfeld_spin": -0.03}, {"part": "CO", "count": 1, "distances_Å": {"Mo–C": 1.973}, "Hirshfeld_charge_e": -0.25, "Hirshfeld_spin": 0.1}, {"part": "N2", "count": 1, "distances_Å": {"Mo–N": 2.118}, "Hirshfeld_charge_e": -0.11, "Hirshfeld_spin": 0.17}], "angles_degrees": {"C–Mo–C": [88, 90, 94, 95, 170], "C–Mo–N": [91, 98, 172]}, "zero_point_energy_eV": 1.099, "atoms_Å": "Mo 0.000 0.000 0.000; C -0.631 0.220 -1.914; O -0.999 0.399 -2.997; C 0.316 -0.338 1.975; O 0.488 -0.479 3.110; C 1.427 1.285 -0.166; O 2.272 2.079 -0.261; C -1.251 1.438 0.512; O -1.967 2.299 0.810; N 1.111 -1.727 -0.519; N 1.696 -2.627 -0.789"}}], "notes_on_the_results": {"doubts": ["ωB97M-V lies 0.46 eV outside the other functionals' range for the adiabatic ionisation energy (and over 0.3 eV for the vertical ionisation energy), so the main value is unsure. In smaller compounds of transition metals where it did so, CCSD(T) usually lay towards the others."]}, "run_times": ["ωB97X-D3(BJ) relaxations of a neutral species, with its vibrations, and its single points in four functionals and with spin–orbit coupling, and its ions at that structure, its Hartree–Fock orbitals and its dipole in small fields, in PySCF (11 atoms): 2,186 s on 8 vCPUs (AMD EPYC).", "search over the ions' shapes, conformers and spins, with the learned potential OrbMol-v2 (11 atoms): 57 s on 4 vCPUs (AMD EPYC).", "ωB97X-D3(BJ) relaxations of a cation, with its vibrations, and its single points in four functionals and with spin–orbit coupling, in PySCF (11 atoms): 4,557 s on 8 vCPUs (AMD EPYC).", "ωB97X-D3(BJ) relaxations of an anion, with its vibrations, and its single points in four functionals and with spin–orbit coupling, in PySCF (11 atoms): 3,864 s on 8 vCPUs (AMD EPYC).", "search over shapes, conformers and spins, with the learned potential OrbMol-v2 (9 atoms): 28 s on 4 vCPUs (AMD EPYC).", "ωB97X-D3(BJ) relaxations of a neutral species, with its vibrations, and its single points in four functionals and with spin–orbit coupling, in PySCF, 2 runs (9 atoms): 640 to 832 s each on 8 vCPUs (AMD EPYC, Intel Xeon).", "ωB97X-D3(BJ) relaxations of a neutral species, with its vibrations, and its single points in four functionals and with spin–orbit coupling, and its ions at that structure, its Hartree–Fock orbitals and its dipole in small fields, in PySCF, 2 runs (2 atoms): 21 to 27 s each on 4 vCPUs (AMD EPYC).", "ωB97X-D3(BJ) relaxations of a cation, with its vibrations, and its single points in four functionals and with spin–orbit coupling, in PySCF, 2 runs (2 atoms): 26 to 27 s each on 4 vCPUs (AMD EPYC).", "ωB97X-D3(BJ) relaxations of an anion, in PySCF, 2 runs (2 atoms): 14 s each on 4 vCPUs (AMD EPYC)."]}